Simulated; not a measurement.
{"property": "adsorption energy", "adsorbate": "MoO2Cl2", "adsorbate_name": "dichlorodioxomolybdenum", "adsorbate_formula": "Cl2MoO2", "surface": "a free monolayer of MoSe₂", "series": ["Adsorption of MoO2Cl2 on layered materials, changing the material"], "definition": "The energy of the slab with one adsorbate, less those of the relaxed clean slab and the free adsorbate, so that a negative one means binding. It has no zero-point, thermal or spin–orbit term.", "method": "Plane-wave PAW DFT, with a dipole correction and Gaussian smearing of 0.01 eV, extrapolated to none. r²SCAN+rVV10 relaxed the slabs at a cutoff of 570 eV with a shifted 2×2 mesh. rev-vdW-DF2, RPBE-D3, HSE06-D3 and ωB97M-V are self-consistent single points on those structures, at 510 eV (570 for ωB97M-V). D3 is the dftd3 library's, with zero damping for RPBE and Becke–Johnson damping for HSE06. The free adsorbate is in a box, at Γ. The DFT code's cutoffs are the middle of a smooth edge, and its single points have its search for lower electronic states. The slab's runs have no spin, and that with the adsorbate was tested for a magnetic state.", "slab": "The sheet has the bulk crystal's lattice, and one atom is held so that it can't drift. Its cell has 32 Se and 16 Mo, and one adsorbate on one side, which is 0.66 per nm².", "search": "The learned potential PET-MAD with D3 and another learned potential proposed poses from 208 starts and 48 further moves. DFT took a few steps in 10 trials, and went on to relax 4. The search was for the whole molecule, and didn't look for its reactions, whose products may lie much lower. Starts were put in contact, so a barrier may lie between the gas and a structure here.", "known_errors": "Against 9 measured energies of hydrocarbons, N₂ and CO on graphite or graphene, r²SCAN+rVV10 passed our check. It missed them by 0.01 eV on average (3% of their mean), and changes between like cases by 0.02 eV (7%). The other methods' errors in the energies were 6% in rev-vdW-DF2 and 6% in RPBE-D3. None of those adsorbates had Cl or Mo, so this case counts as unchecked. In 76 adsorptions of molecules on silicon and, less often, its oxide and nitride, mostly weak ones, the mean differences from our values corrected to CCSD(T) were 8% (0.05 eV) for r²SCAN+rVV10, 10% for rev-vdW-DF2, 12% for ωB97M-V, 15% for RPBE-D3 and 17% for HSE06-D3. In 70 random cases, two searches that were at least as thorough as this one differed by over 0.05 eV in five (by up to 1.2 eV, or about 50%), and in a sixth only one of them found a minimum with the molecule whole. So a lower structure is missed in a few per cent or more. In 25 cases, 1.3 to 2 times the area moved the energy by 0.02 eV on average (1%), and 0.19 at most. In 27 cases on nine crystalline faces, a slab half as thick again moved it by 0.01 eV on average (1%) and 0.08 at most, but on rutile TiO₂(110) the thickness moved it by up to 0.3 eV (12%).", "adsorption_energy_eV": {"r²SCAN+rVV10": -0.43, "rev-vdW-DF2": -0.37, "RPBE-D3": -0.53, "HSE06-D3": -0.75, "ωB97M-V": -0.5}, "agreement": "The 5 functionals agree on the sign. They span 0.38 eV, or 88% of r²SCAN+rVV10's value.", "in_r²SCAN+rVV10": {"geometry": {"about": "A bond here is a distance within 0.4 Å of the sum of two covalent radii, or 0.3 Å with H.", "binding": "No atom of it is within bonding distance of the surface, and it has no ordinary hydrogen bond.", "pair_that_comes_nearest_to_a_bond_ang": {"adsorbate Mo to surface Se": 3.7}, "height_of_its_lowest_O_over_the_outermost_Se_ang": 2.83, "its_most_changed_bonds_free_and_adsorbed_ang": {"Mo–O": [[1.675, 1.68], [1.675, 1.674]], "Mo–Cl": [[2.249, 2.252], [2.249, 2.252]]}, "largest_move_in_the_slab_but_for_H_ang": {"Se": 0.01}, "shortest_distance_to_its_periodic_images_ang": 9.47}, "parts_of_the_energy_eV": {"straining_the_slab": 0.0, "straining_the_adsorbate": 0.01, "joining_the_two_in_those_shapes": -0.44}, "rVV10's_term_within_the_whole_eV": -0.31, "bader_charges_e": {"net_on_the_adsorbate's_atoms": -0.04}, "dipole_of_the_free_adsorbate_debye": 1.22, "shift_of_the_vacuum_level_on_adsorption_eV": 0.15, "vibrations": {"about": "Harmonic and unscaled. The slab is fixed. Modes against the surface are rough, and those under 100 cm⁻¹ aren't listed.", "free_per_cm": [1036, 1007, 458, 440, 344, 240, 207, 177, 117], "adsorbed_per_cm": [1029, 995, 452, 435, 345, 243, 206, 173, 115], "change_of_zero_point_energy_on_adsorption_eV": 0.01}, "structure": {"about": "In Å, from the slab's nearest atom, with z along the outward normal.", "cell_ang": [[13.222, 0.0, 0.0], [-6.611, 11.45, 0.0], [0.0, 0.0, 24.0]], "adsorbate": ["Mo 0.37 0.21 3.68", "O 0.72 0.41 5.30", "O 1.62 0.94 2.83", "Cl -1.59 1.25 3.26", "Cl 0.29 -2.00 3.26"], "nearest_atoms_of_the_slab": ["Se 0.00 0.00 0.00", "Se 3.31 0.00 0.01", "Se 1.65 2.87 0.01", "Se -1.65 2.87 0.00", "Se 1.66 -2.87 0.00", "Se -1.65 -2.86 0.01", "Se -3.30 0.00 0.01", "Mo 1.66 0.96 -1.65", "Se 4.96 2.86 0.00", "Mo 0.00 -1.91 -1.65"]}}, "orbital_levels_from_the_vacuum_eV": {"about": "A thin slab's edges differ from a thick crystal's, and may be those of either face. An empty level within 1.2 eV of the vacuum is left out.", "r²SCAN+rVV10": {"clean_slab_over_the_whole_zone": {"highest_filled": -5.58, "lowest_empty": -4.02}, "free_adsorbate": {"highest_filled": -8.68, "lowest_empty": -4.51}, "with_the_adsorbate_on_the_mesh": {"highest_filled": -5.77, "lowest_empty": -4.57, "shares_of_those_on_the_adsorbate": [0.0, 0.97]}}, "HSE06": {"clean_slab_over_the_whole_zone": {"highest_filled": -5.73, "lowest_empty": -3.82}, "free_adsorbate": {"highest_filled": -9.54, "lowest_empty": -4.26}, "with_the_adsorbate_on_the_mesh": {"highest_filled": -5.93, "lowest_empty": -4.3, "shares_of_those_on_the_adsorbate": [0.0, 0.97]}}}, "runs_below": "They are those on the slab with its adsorbate, and any that ran out of memory. The references' had like inputs, and are left out with their warnings. The first steps were stopped after six on purpose, which the DFT code can call a failure.", "run_times": ["relaxations with a learned potential, and not DFT (53 atoms): 5 s on one shared H100.", "search for poses with the learned potential PET-MAD-S 1.6.0 and D3 (53 atoms): 410 s on 16 vCPUs (Intel Xeon).", "r²SCAN+rVV10 first steps from several poses in the DFT code, 3 runs (53 atoms): 442 to 1,400 s each on 8 vCPUs (AMD EPYC, Intel Xeon).", "r²SCAN+rVV10 relaxation (53 atoms): 89 s on 8 vCPUs (Intel Xeon).", "r²SCAN+rVV10 forces at displaced structures, for vibrations, in the DFT code (53 atoms): 3,477 s on 8 vCPUs (Intel Xeon).", "r²SCAN+rVV10 single point, 2 runs (53 atoms): 400 to 465 s each on 16 vCPUs (AMD EPYC).", "rev-vdW-DF2 and RPBE single points (53 atoms): 65 s on 8 vCPUs (AMD EPYC).", "run in the DFT code that needed more memory, 2 runs: 524 to 1,829 s each on 8 vCPUs (AMD EPYC, Intel Xeon).", "HSE06 single point (53 atoms): 1,090 s on 16 vCPUs (Intel Xeon).", "ωB97M-V single point (53 atoms): 6,919 s on 16 vCPUs (Intel Xeon)."]}